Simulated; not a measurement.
{"subject": "Segregation of Ti in place of Ir to the Σ3 (111)[1-10] symmetric tilt boundary of IrAl (CsCl type)", "series": ["Guests in place of Ir at the Σ3 (111)[1-10] symmetric tilt boundary of IrAl (CsCl type), in which the guest changes", "Ti in place of Ir at the grain boundaries of IrAl (CsCl type), in which the boundary changes"], "method": "Plane-wave PAW r²SCAN, at a cutoff of 570 eV, with no spin–orbit coupling, zero-point energy or entropy. The periodic cell has 128 sites and one guest for every 0.62 nm² of the boundary, 8.5 Å from its images. Its size is fixed, and its second boundary, whose atoms are held, is 14.5 Å away. The learned potential PET-MAD proposed forms at the boundary from 24 starts. r²SCAN relaxed 2 of those forms, mostly the likeliest to be lowest. The perfect crystal, in a cell of 128 sites, was searched likewise. Throughout, the perfect crystal included, the guest replaces one Ir atom. It may prefer another sort of site, which isn't compared here. A guest beside a vacancy wasn't tried, and a large one may lie lower there. Relaxations ran to 0.015 eV/Å, looser than the program's default, on 6 k-points with a Gaussian smearing of 0.25 eV. Each energy is a single point on 32 k-points, at a smearing of 0.15 eV, with a search for lower electronic states, extrapolated to no smearing. In those the program solves a few k-points and interpolates to the rest, which isn't its default, and the search's trials take a coarser mesh. The other cells' meshes are about as dense. The other methods are such single points on r²SCAN's lowest structures, scaled to their own volume of IrAl: PBEsol (330 eV, lengths × 0.9984) and RPBE (330 eV, lengths × 1.0128). Neighbours are an element's atoms up to 1.25 times as far as its nearest. A segregation energy is a form's energy less that of the guest's lowest form in the perfect crystal, so a negative one means that the boundary binds it. Whether the guest would dissolve or precipitate isn't tested.", "known_errors": "In our tests on 6 cases in conducting compounds, twice the area moved the lowest segregation energy by 0.03 eV on average (3% of the mean size, and at most 0.05 eV), and the change in the work of separation by 0.02 eV on average (2% of the mean size, and at most 0.03 eV). Harder searches on other potentials found a form over 0.05 eV lower, in the bulk or at the boundary, in 1 of 20 random cases, and on the faces in 1 of 20. The wider cells were of NiAl, RuAl and TiN, the searches were in those, ZrN and TaN, and neither had a silicide or an antisite. Perfect IrAl is barely stable against vacancies, and in r²SCAN slightly unstable. ", "lab_check": "Too few measurements could be compared to pass or fail our segregation energies in conducting compounds. Against the only one, a loosely measured free energy in NiAl, r²SCAN bound the guest too strongly, by 438% of the measured size.", "clean_boundary": {"method": "r²SCAN", "crystal": "CsCl type", "sigma": 3, "disorientation_deg": 60.0, "energy_J_m2": 1.556, "excess_volume_A": 0.63, "work_of_separation_J_m2": 3.53, "roomiest_hole_radius_A": 2.11, "roomiest_hole_radius_in_the_bulk_A": 1.67, "repeat_in_coincidence_cells": 1, "found_by": "A search of 949 trials on interatomic potentials, ranked by the learned PET-MAD, varied the grains' slide, the boundary's number of atoms and its repeat, at the crystal's composition. r²SCAN relaxed the lowest candidates, and this is the lowest of those that ended soundly, or the simplest that ties with it."}, "in_the_perfect_crystal": [{"form": "in place of Ir", "r²SCAN": {"site_without_the_guest": {"neighbours": "8 Al at a mean 2.59 Å and 6 Ir at a mean 2.99 Å", "Voronoi_volume_A3": 13.4}, "guest_to_neighbours_A": {"Al": [2.62, 2.62, 2.62, 2.62, 2.62, 2.62, 2.62, 2.62], "Ir": [3.0, 3.0, 3.0, 3.0, 3.0, 3.0]}, "guest_Voronoi_volume_A3": 13.7, "largest_move_of_the_host_A": 0.03, "guest_Bader_charge_e": 0.8, "guest_Hirshfeld_moment_muB": 1.53}, "PBEsol": {"guest_Hirshfeld_moment_muB": 1.29}, "RPBE": {"guest_Hirshfeld_moment_muB": 1.36}}], "at_the_boundary": [{"form": "in place of Ir, 3.0 Å from the plane (the tightest site)", "such_places_per_nm2": 12.88, "r²SCAN": {"site_without_the_guest": {"neighbours": "8 Al at a mean 2.65 Å and 6 Ir at a mean 2.97 Å", "Voronoi_volume_A3": 13.9}, "guest_off_that_site_A": 0.39, "guest_to_neighbours_A": {"Al": [2.65, 2.65, 2.65, 2.76, 2.76, 2.76, 2.81, 2.87], "Ir": [2.67, 2.67, 2.68, 3.18, 3.18, 3.18]}, "guest_Voronoi_volume_A3": 14.5, "largest_move_of_the_host_A": 0.23, "guest_Bader_charge_e": 1.34, "guest_Hirshfeld_moment_muB": 0.0, "segregation_energy_eV": -0.95}, "PBEsol": {"guest_Hirshfeld_moment_muB": 0.0}, "RPBE": {"guest_Hirshfeld_moment_muB": 0.0}}, {"form": "in place of Ir, 1.3 Å from the plane (the roomiest site)", "such_places_per_nm2": 12.88, "r²SCAN": {"site_without_the_guest": {"neighbours": "7 Al at a mean 2.62 Å and 4 Ir at a mean 2.87 Å", "Voronoi_volume_A3": 14.3}, "guest_to_neighbours_A": {"Ir": [2.43, 2.75, 2.75, 2.76], "Al": [2.61, 2.71, 2.71, 2.71, 2.95, 2.95, 2.95]}, "guest_Voronoi_volume_A3": 15.4, "largest_move_of_the_host_A": 0.21, "guest_Bader_charge_e": 1.32, "guest_Hirshfeld_moment_muB": 0.0, "segregation_energy_eV": -0.44}}], "lowest_form": {"segregation_energy_eV": {"r²SCAN": -0.95, "PBEsol": -1.09, "RPBE": -1.03}, "agreement": "The methods agree on the sign. In r²SCAN, PBEsol and RPBE the boundary binds the guest. They span 0.14 eV, or 13% of the largest."}, "cohesion": {"method": "The cell is parted at the weakest cut that was found for the clean boundary (others may be as weak) by 13 Å of vacuum, with a dipole correction, and relaxed. The change in the work of separation is the guest's energy on the faces less that in its lowest form at the boundary (Rice and Wang's measure), so a positive one strengthens it and a negative one embrittles it. This is ideal brittle parting, with no plasticity, and it matters only as far as the guest gathers there. r²SCAN relaxed 3 of the potential's forms on the faces.", "lab_check": "Too few measurements could be compared to pass or fail our changes to cohesion in conducting compounds. r²SCAN had the right sign for 0 of 2 guests that mechanical tests find to strengthen NiAl's boundaries, or for 2 of 2 with the guest left where the cut finds it. No other compound was checked.", "doubts": ["Some of these results are doubtful; see the notes after them."], "with_the_guest_in_its_lowest_form_on_or_just_under_either_face": {"form": "0.9 Å beyond the outermost plane of a face that ends in Ir, with one Ir site left empty 2.9 Å away", "r²SCAN": {"site_without_the_guest": {"neighbours": "4 Al at a mean 2.48 Å and 3 Ir at a mean 2.90 Å"}, "guest_off_that_site_A": 2.93, "guest_to_neighbours_A": {"Ir": [2.4, 2.4, 2.52], "Al": [2.72, 3.06, 3.06]}, "largest_move_of_the_host_A": 0.21, "guest_Bader_charge_e": 1.28, "guest_Hirshfeld_moment_muB": 0.0, "change_in_work_function_eV": -1.06, "segregation_energy_eV": -2.98}, "PBEsol": {"guest_Hirshfeld_moment_muB": 0.0}, "RPBE": {"guest_Hirshfeld_moment_muB": 0.0}, "change_in_work_of_separation_eV_per_guest": {"r²SCAN": -2.03, "PBEsol": -2.16, "RPBE": -1.78}, "at_this_coverage": {"r²SCAN": {"J_m2": -0.52, "percent_of_the_clean_work": -14.8}}, "agreement": "The methods agree on the sign. In r²SCAN, PBEsol and RPBE it lowers the work of separation of the boundary. They span 0.38 eV, or 18% of the largest."}, "with_the_guest_left_where_that_cut_finds_it": "That cut misses the guest, which stays 1.1 Å under a face.", "notes_on_the_results": {"doubts": ["So its faces are metastable, and the value of a guest that disturbs them is unsure by up to about 0.3 eV."]}}, "structure": {"about": "The lowest form at the boundary, relaxed in r²SCAN, in Å, from the guest outwards. The boundary is normal to z.", "cell": [[8.467, 0.0, 0.0], [4.234, 7.333, 0.0], [0.0, 0.0, 28.918]], "atoms": "Ti 0.00 0.00 0.00; Al 0.00 2.57 0.66; Al 2.23 -1.28 0.66; Al -2.22 -1.28 0.66; Ir -2.05 1.19 1.23; Ir 0.00 -2.37 1.23; Ir 2.06 1.19 1.23; Al -2.13 1.23 -1.25; Al 0.00 -2.46 -1.25; Al 2.14 1.23 -1.25; Al 0.01 0.00 2.81; Al 0.00 0.00 -2.87; Ir -2.10 -1.21 -2.06; Ir 0.00 2.42 -2.06; Ir 2.10 -1.21 -2.06; Ir 2.13 3.66 -0.38; Ir 4.24 0.01 -0.38; Ir -2.11 1.22 -3.80; Ir 0.00 -2.44 -3.80; Ir 2.12 1.22 -3.80; Ir -2.11 1.23 3.86; Ir 0.01 -2.45 3.86; Ir 2.13 1.23 3.86; Al 4.24 2.45 0.59; Al 2.15 3.65 2.64; Al 4.24 0.04 2.64; Al -4.23 -2.44 -1.21; Ir -4.23 -2.44 1.32; Al -4.23 -0.01 -2.92; Al -2.13 -3.66 -2.92; Al -2.12 -1.22 4.55; Al 0.00 2.45 4.55; Al 2.12 -1.22 4.55; Al -2.12 -1.22 -4.64; Al 0.00 2.45 -4.64; Al 2.12 -1.22 -4.64; Ir 4.23 2.44 -2.10; Ir 0.00 0.00 -5.49; Ir 0.00 0.00 5.55; Ir -4.23 -2.44 -3.80; Ir -4.23 -2.44 3.89; Al 4.24 2.45 4.51; Al 4.23 2.44 -4.66; Al -2.11 1.23 6.36; Al 0.00 -2.44 6.36; Al 2.12 1.23 6.36; Al -2.11 1.22 -6.39; Al 0.00 -2.44 -6.39; Al 2.12 1.22 -6.39; Ir 2.12 3.67 -5.50; Ir 4.23 0.00 -5.50; Ir -4.23 0.00 5.55; Ir -2.11 -3.66 5.55; Ir 6.34 3.66 -0.38; Ir 0.00 2.44 -7.22; Ir 2.12 -1.22 -7.22; Ir -2.12 -1.22 -7.22; Ir -2.11 -1.22 7.25; Ir 0.00 2.44 7.25; Ir 2.12 -1.22 7.25; Al 6.33 3.65 2.65; Al -6.34 -3.66 -2.92; Al -4.23 -2.44 6.38; Al -4.23 -2.44 -6.39; Al 0.00 0.00 8.08; Al 0.00 0.00 -8.09; Ir 4.23 2.44 -7.22; Ir 4.24 2.45 7.24; Al -4.23 0.00 8.08; Al -2.11 -3.67 8.08; Al -2.12 3.67 -8.09; Al 2.12 3.67 -8.09; Al 4.23 0.00 -8.09; Ir 6.35 3.67 -5.50; Ir -6.35 -3.66 5.55; Ir 2.11 1.22 -8.91; Ir -2.12 1.22 -8.91; Ir 0.00 -2.44 -8.91; Ir -2.11 1.22 8.96; Ir 0.00 -2.44 8.96; Ir 2.12 1.22 8.96; Al -2.11 -1.22 9.82; Al 0.00 2.45 9.82; Al 2.12 -1.22 9.82; Ir -4.23 -2.45 -8.91; Ir -4.23 -2.44 8.96; Al 0.00 2.44 -9.92; Al 2.12 -1.22 -9.92; Al -2.12 -1.22 -9.92; Ir 0.00 0.00 -10.59; Ir 0.00 0.00 10.67; Al -6.35 -3.67 8.08; Al 4.24 2.45 9.81; Al 4.23 2.44 -9.92; Ir 2.12 3.67 -10.59; Ir -2.12 3.67 -10.59; Ir -4.23 0.00 -10.59; Ir -4.23 0.00 10.67; Ir -2.11 -3.67 10.67; Al -2.12 1.22 11.55; Al 0.00 -2.44 11.55; Al 2.12 1.22 11.55; Al 2.12 1.22 -11.88; Al -2.12 1.22 -11.88; Al 0.00 -2.45 -11.88; Al -4.23 -2.44 11.55; Ir -2.12 -1.22 12.38; Ir 0.00 2.44 12.38; Ir 2.12 -1.22 12.38; Al -4.23 -2.45 -11.88; Ir -6.35 -3.67 10.67; Ir 0.00 0.00 -13.17; Al 0.00 0.00 13.26; Ir 4.23 2.44 12.38; Ir 2.12 3.67 -13.17; Ir -2.12 3.67 -13.17; Ir -4.23 0.00 -13.17; Al -2.12 3.67 13.26; Al -4.23 0.00 13.26; Al 2.12 3.67 13.26; Al 0.00 2.44 -13.84; Al 2.12 -1.22 -13.84; Al -2.12 -1.22 -13.84; Ir 0.00 -2.44 14.07; Ir -2.12 1.22 14.07; Ir 2.12 1.22 14.07; Al 4.23 2.44 -13.84; Ir -4.23 -2.44 14.07"}, "run_times": ["relaxations with the learned potential PET-MAD, which propose the guest's sites, 3 runs (128 atoms): 42 to 98 s each on 16 vCPUs (AMD EPYC, Intel Xeon).", "r²SCAN relaxation, 9 runs (128 atoms): 139 to 1,373 s each on 8 vCPUs (AMD EPYC, Intel Xeon).", "r²SCAN single point, with a search for lower electronic states, in the DFT code, 2 runs (128 atoms): 34 to 38 s each on one H200.", "r²SCAN single point, with a search for lower electronic states, in the DFT code, 5 runs (128 atoms): 260 to 1,190 s each on 16 vCPUs (AMD EPYC, Intel Xeon).", "PBEsol stresses of the perfect crystal, for its lattice, in the DFT code (2 atoms): 8 s on 16 vCPUs (AMD EPYC).", "PBEsol single point, with a search for lower electronic states, in the DFT code, 2 runs (128 atoms): 248 to 343 s each on 16 vCPUs (Intel Xeon).", "PBEsol single point, with a search for lower electronic states, in the DFT code, 2 runs (128 atoms): 16 to 23 s each on one H200.", "RPBE stresses of the perfect crystal, for its lattice, in the DFT code (2 atoms): 8 s on 16 vCPUs (AMD EPYC).", "RPBE single point, with a search for lower electronic states, in the DFT code, 2 runs (128 atoms): 203 to 372 s each on 16 vCPUs (Intel Xeon).", "RPBE single point, with a search for lower electronic states, in the DFT code, 2 runs (128 atoms): 22 to 29 s each on one H200.", "PBEsol single point, with a search for lower electronic states, in the DFT code, 3 runs (128 atoms): 19 to 32 s each on one H100.", "RPBE single point, with a search for lower electronic states, in the DFT code, 3 runs (128 atoms): 17 to 26 s each on one H100.", "r²SCAN relaxation, 3 runs (128 atoms): 13 to 16 s each on one H100.", "r²SCAN single point, with a search for lower electronic states, in the DFT code, 2 runs (128 atoms): 57 to 74 s each on one H100."]}